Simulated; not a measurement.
{"formula": "Si2.625Fe0.375N4", "space_group": "P6_3/m", "property": "random alloy", "of": {"alloy": "(Si1-xFex)3N4", "x": 0.125}, "method": {"name": "r²SCAN on a special quasirandom cell of 56 atoms, at 0 K and without the entropy of mixing; the gap is HSE06's without spin–orbit coupling, from that cell's highest filled level to its lowest empty one", "program": "The DFT code, and icet 4.0 for the arrangement", "known_error": "In our tests on 44 magnetic insulators of 3d metals, HSE06 missed the measured gap, mostly an edge of absorption, by 0.7 eV on average, and was usually too wide."}, "notes": ["The gap is that of one small arrangement, whose outermost levels may lie on a few atoms, so it can differ in a larger cell.", "Without a U, r²SCAN's gap in a compound with moments on an open d shell can be several times too narrow, or missing.", "HSE06 can hold up the moments of an open d shell, and open a false gap in a compound that is really a metal, or make a real gap far too wide.", "r²SCAN can choose the wrong magnetic order for an end member, or give one to a crystal that really has none.", "The cell holds only 3 Fe atoms, so it is a rough stand-in for a random alloy.", "The distances are means over each shared site's 4 nearest atoms."], "values": {"band_gap_eV": 0.59, "mixing_energy_meV_per_atom": 59.1, "interaction_parameter_eV_per_shared_site": 1.26, "formation_energy_eV_per_atom": -1.028, "net_spin_moment_μB_per_atom": null, "mean_sizes_of_spin_moments_in_atomic_spheres_μB": {"Fe": 2.82}, "density_g_per_cm3": 3.35, "volume_Å3_per_atom": 10.66, "volume_above_vegards_law_percent": 1.1, "mean_nearest_neighbour_distances_Å": {"Si–N": 1.74, "Fe–N": 1.84}}, "structure": {"cell": {"a": 7.651, "c": 2.943}, "sites": [[{"Si": 0.875, "Fe": 0.125}, "6h", 0.1743, 0.4055, 0.25], ["N", "2c", "1/3", "2/3", 0.25], ["N", "6h", 0.3305, 0.3004, 0.25]], "relaxed_in": "r²SCAN", "starting_structure": "one between the relaxed Si3N4 and Fe3N4, both begun in the structure of Si3N4, which is a measured one from the Crystallography Open Database"}, "ground_state": {"method": "r²SCAN", "program": "dft", "energy_above_hull_meV_per_atom": 111}, "notes_on_the_results": {"notes": ["Among measured and predicted phases the hull is of Si3N4 (P6_3/m), FeN (F-43m) and solid N2 (Pa-3), and lies 52 meV per atom below the end members in this structure, from which the mixing energy is taken.", "The cell's spins were started in the antiferromagnetic order that was found for Fe3N4. No other start was tried, so a lower state may exist, and a real alloy's spins may be disordered. The mixing energy is taken from each end member's own lowest state, which for Si3N4 has no moments.", "The cell's net moment of 0.07 μB per atom doesn't count as a value, since it depends on how this one arrangement shares the atoms between the two directions of spin.", "The structure is the supercell's average, in Si3N4's symmetry, and the atoms lie up to 0.15 Å from its sites. A learned potential took the relaxation's first steps, and DFT finished it.", "The formation energy is relative to diamond Si, ferromagnetic bcc Fe and N₂ molecules."]}, "run_times": {"this_property": ["r²SCAN single point, 2 runs (14 atoms): 7 s (72 k-points, spin-polarised) and 8 s (325 k-points) on 4 vCPUs (Intel Xeon).", "r²SCAN relaxation (14 atoms, 72 k-points, 4 steps): 6 s on 4 vCPUs (Intel Xeon).", "r²SCAN single point with band energies, 2 runs (14 atoms, 72 k-points): 5 s (bands at 9 k-points) and 15 s (bands at 65 k-points) on 4 vCPUs (Intel Xeon).", "The learned potential PET-OMat, first guess at the structure, which DFT may not use (14 atoms): 12 s on 4 vCPUs (AMD EPYC).", "r²SCAN single point, 8 runs (14 atoms): from 12 s (63 k-points, spin-polarised) to 50 s (300 k-points, spin-polarised, light settings) on 4 vCPUs (Intel Xeon), summing to 3.3 min.", "r²SCAN single point, 38 runs: from 4 s (14 atoms, 300 k-points, spin-polarised, light settings) to 5.2 min (56 atoms, 175 k-points, spin-polarised) on 16 vCPUs, summing to 24 min.", "r²SCAN relaxation, 18 runs: from 8 s (14 atoms, 325 k-points, 6 steps) to 5.7 min (56 atoms, 80 k-points, spin-polarised, 6 steps) on 16 vCPUs, summing to 18 min.", "r²SCAN single point with band energies, 7 runs (spin-polarised): from 33 s (14 atoms, 816 k-points, bands at 21 k-points) to 7.4 min (56 atoms, 175 k-points, bands at 145 k-points) on 16 vCPUs, summing to 17 min.", "The learned potential PET-OMat, relaxations of the shaken end members, with the choice of their supercell (56 atoms): 28 s on 4 vCPUs (AMD EPYC).", "icet and the learned potential PET-OMat, search for a special quasirandom structure, and its relaxation to start DFT from (56 atoms): 27 s on 4 vCPUs (AMD EPYC).", "HSE06 single point with band energies, 5 runs (56 atoms, 18 k-points, spin-polarised): from 3.1 min (bands at 5 k-points) to 5.0 min (bands at 15 k-points) on 32 vCPUs (Intel Xeon), summing to 20 min.", "PBEsol+U single point, 2 runs (56 atoms, 6 k-points, spin-polarised): 17 to 24 s each on 4 vCPUs.", "PBEsol+U search for the lowest filling of the orbitals (56 atoms, 6 k-points, spin-polarised, light settings): 2.4 min on 4 vCPUs (Intel Xeon).", "Together these used 27 vCPU-hours.", "Its runs, timed or not, include those on its pure end members."]}}